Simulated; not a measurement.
{"property": "hyperfine couplings of a paramagnetic defect, as ESR and ENDOR would see them", "host": "α-quartz SiO₂", "formula": "SiO2", "defect": "Al on a site of Si", "symbol": "Al_Si", "charge": 1, "spin_S": "1", "method": "Every coupling is calculated by DFT, and not measured, in the plane-wave PAW program VASP 6.6.1 (a patched build), with the tensors as in Szász, Hornos, Marsman and Gali (Phys. Rev. B 88, 075202). Each is under its method's name: the screened hybrid HSE06; DD-PBE0, an unscreened hybrid with a share of 1/ε∞ = 0.417 of exact exchange (with ε∞ from r²SCAN in our DFT code); the meta-GGA r²SCAN; or the GGA PBEsol. With less exact exchange a trapped carrier tends to spread further. The cell has 144 sites, on r²SCAN's lattice from our DFT code, with the Γ point alone, a cutoff of 400 eV and the PAW files Al_GW, O and Si_GW. The starting structure and the spin came from an earlier search over sites, shapes and spins, in r²SCAN and HSE06 in our DFT code. HSE06 relaxed it at that spin, aiming at forces under 0.05 eV/Å. Each method was then made self-consistent at that one structure and spin, from HSE06's orbitals. The contact term includes VASP's perturbative term for the core's polarisation at O, which VASP finds with a GGA's potential in every method. It leaves out the frozen core's polarisation at Al and Si. No zero-field splitting is given, since this method can't give one for spins on heavier atoms or on separate anions. The calculation is scalar-relativistic, with no spin–orbit coupling, and so has no g shift and no orbital term. It has no vibrations either. Nuclear spins, moments and abundances are from EasySpin's table, after Stone (IAEA INDC(NDS)-0658 and 0650).", "lab_check": "For nuclei other than transition-metal guests' own, the method passed its check against 73 measured couplings of 45 centres: HSE06's median error in a coupling's size was 7%, with 65 within 30%. DD-PBE0's was 7%, r²SCAN's 10% and PBEsol's 19%. HSE06's median error in 16 measured quadrupole couplings' sizes was 8%, and 58 of 71 centres had the point group of their source's model. Signs weren't checked, and many of the measured values were read from abstracts or from others' tables. Another 8 measured centres have no finished calculation.", "known_error": "In tests in HSE06 on a few centres, the largest coupling of the atom with the most spin changed by up to 7% in a cell twice as large (5 centres, in SiC, AlN, Si₃N₄ and HfO₂), by up to 3% with a higher cutoff and finer grids (9 centres), and by under 1% when relaxed further (10). In the first two of those tests, weaker couplings changed by up to 11% and 6%. All of those were at the Γ point. For five more centres in smaller cells of InGaZnO₄, In₂O₃ and ZnO, three of them at a mean-value point, the higher cutoff and finer grids changed none by over 4%. In narrower gaps the spin reaches further, and the errors are larger: for Se⁺ in Si, in PBEsol, 512 sites on a mesh changed the nearest Si's coupling by about 20%, and a weaker one by over a factor of two. Each PAW file was tested on a few small radicals or free ions, against all-electron X2C in PySCF in the same functional, with the coupling's operator by our own code. Each isotope below has VASP's error in a for the worst test with s-like spin, and for the worst with pure p or d spin, whose a comes from polarisation alone, where there was such a test. Those errors are percentages of the all-electron HSE06 value, and a positive one lies on the side away from zero. With p or d spin, much of r²SCAN's and PBEsol's difference from HSE06 in a is this error in the core's treatment, so b and the atoms' spins compare the functionals more fairly. The field gradients weren't tested in that way. Quadrupole couplings of B, Zn, Ga, Ge and In may be somewhat off. Searching 61 defects again, with three times the random moves, found a lower state at 7 of their 183 stable charges (4%).", "definitions": "Couplings are for H = S·A·I, with the state's whole spin S, and include the sign of the isotope's magnetic moment. The isotropic part a is the contact term. The axial part b is half of the dipolar principal value of largest size, so an axial tensor has a + 2b along its axis and a − b across it. At g = 2, 28.0 MHz splits a line by 1 mT. Vzz is the electric field gradient's principal value of largest size, and η is |Vxx − Vyy|/|Vzz|. In the methods other than HSE06, b and Vzz are from the principal values whose axes lie nearest to HSE06's. An atom's spin is the net spin, in electrons, of all the space that is nearer to it than to any other atom, so a vacancy's is shared among its neighbours. The parts by angular momentum are those within its PAW sphere, which misses much of a diffuse orbital and can take in some of a neighbour's. Places are in Å from the defect's middle. They and the axes are in the Cartesian frame of the primitive cell below. A small v is a vacancy.", "notes": ["DD-PBE0 gathers the spin more tightly, and has a force of 1.3 eV/Å at this structure. In a host that screens so weakly HSE06 can still spread a hole too far.", "The quadrupole coupling of Al may be somewhat too small, through its PAW file."], "structure_in_HSE06": {"in_words": "One Al lies on a 4-fold site of Si, with 4 O at 1.67 to 1.80 Å.", "atoms_as_element_x_y_z_spin": ["Al 0.00 0.00 0.00 -0.02", "O -1.03 -0.35 1.27 0.11", "O 0.23 -1.06 -1.27 0.11", "O -0.50 1.58 -0.72 0.74", "O 1.61 0.37 0.72 0.74"]}, "spin_on_all_atoms_by_element": {"HSE06": {"Al": -0.02, "O": 2.06, "Si": -0.04}, "DD-PBE0": {"Al": -0.02, "O": 2.04, "Si": -0.03}, "r²SCAN": {"Al": -0.02, "O": 2.07, "Si": -0.05}, "PBEsol": {"Al": -0.01, "O": 2.04, "Si": -0.03}}, "isotopes": {"²⁷Al": {"I": "5/2", "γ/2π_MHz/T": 11.103, "Q_barn": 0.1466, "natural_abundance_percent": 100.0, "tests_on_radicals": {"with s-like spin": {"all_electron_a_in_HSE06_MHz": 640, "VASP's_error_percent": {"HSE06": -1, "r²SCAN": -5, "PBEsol": 0}}, "with pure p spin": {"all_electron_a_in_HSE06_MHz": -118, "VASP's_error_percent": {"HSE06": 4, "r²SCAN": 11, "PBEsol": -4}}, "VASP's_error_in_b_in_HSE06_percent": 0}}, "¹⁷O": {"I": "5/2", "γ/2π_MHz/T": -5.774, "Q_barn": -0.0256, "natural_abundance_percent": 0.038, "tests_on_radicals": {"with s-like spin": {"all_electron_a_in_HSE06_MHz": -275, "VASP's_error_percent": {"HSE06": 3, "r²SCAN": 15, "PBEsol": 6}}, "with pure p spin": {"all_electron_a_in_HSE06_MHz": -58.8, "VASP's_error_percent": {"HSE06": 5, "r²SCAN": 69, "PBEsol": 19}}, "VASP's_error_in_b_in_HSE06_percent": 2}}, "²⁹Si": {"I": "1/2", "γ/2π_MHz/T": -8.465, "natural_abundance_percent": 4.6832, "tests_on_radicals": {"with s-like spin": {"all_electron_a_in_HSE06_MHz": -416, "VASP's_error_percent": {"HSE06": 1, "r²SCAN": -5, "PBEsol": 2}}, "with pure p spin": {"all_electron_a_in_HSE06_MHz": -145, "VASP's_error_percent": {"HSE06": 3, "r²SCAN": -15, "PBEsol": 8}}, "VASP's_error_in_b_in_HSE06_percent": -1}}}, "about_the_shells": "No symmetry was imposed on the runs. The approximate point group has those of the crystal's operations that keep the nearby atoms within 0.07 Å (0.2 Å in a flexible network, if its bonds match), and the main spins and their couplings within 15%, in HSE06 or on a mesh if one was run. Spins and tensors are averaged over it, since the supercell and its k-point often have less symmetry than the defect. Where they split like nuclei by more than that, the group found is too low. A shell is the nuclei of one element that lie about as far from the defect's middle and whose principal values match within about 5% of the largest, by symmetry or by chance. Its values are their mean, and its place, neighbours and axis are those of one of them. Only the defect's own atoms, those with the most spin and the most strongly coupled are given, and none that lies nearly as close to the defect's image in the next cell. The values are for one frozen structure, whose spin can be gathered on fewer atoms than ESR finds. A real centre that hops or tunnels between like distortions shows their average, and one on another of the host's sites may differ.", "approximate_point_group": "C2", "shells": [{"nucleus": "²⁷Al", "count": 1, "role": "the defect's own", "place_Å": "0.00 0.00 0.00", "from_the_nearest_atom_with_the_most_spin_Å": 1.8, "neighbours": "4 O at 1.67 to 1.80 Å", "spin_on_each_atom": {"HSE06": -0.021, "DD-PBE0": -0.016, "r²SCAN": -0.021, "PBEsol": -0.013}, "spin_in_its_sphere_in_HSE06": {"s": -0.006, "p": -0.014, "d": -0.004}, "isotropic_a_MHz": {"HSE06": -26.2, "DD-PBE0": -27.7, "r²SCAN": -23.4, "PBEsol": -16.8}, "axial_b_MHz": {"HSE06": -0.75, "DD-PBE0": -0.83, "r²SCAN": -0.41, "PBEsol": -0.17}, "principal_values_in_HSE06_MHz": [-27.7, -25.7, -25.2], "axis_of_b_in_HSE06": "-0.61 0.35 0.71", "quadrupole_coupling_eQVzz/h_MHz": {"HSE06": -15.7, "DD-PBE0": -17.4, "r²SCAN": -13.5, "PBEsol": -12.7}, "η_in_HSE06": 0.32}, {"nucleus": "¹⁷O", "count": 2, "role": "the one with the most spin in HSE06", "place_Å": "-0.50 1.58 -0.72", "neighbours": "1 Si at 1.69 Å and 1 Al at 1.80 Å", "spin_on_each_atom": {"HSE06": 0.737, "DD-PBE0": 0.871, "r²SCAN": 0.568, "PBEsol": 0.459}, "spin_in_its_sphere_in_HSE06": {"s": 0.011, "p": 0.597}, "isotropic_a_MHz": {"HSE06": -22.1, "DD-PBE0": -30.8, "r²SCAN": -32.6, "PBEsol": -8.08}, "core's_part_of_a_in_HSE06_MHz": 47.3, "axial_b_MHz": {"HSE06": -56.4, "DD-PBE0": -65.6, "r²SCAN": -43.6, "PBEsol": -33.8}, "principal_values_in_HSE06_MHz": [-135, 34.6, 34.1], "axis_of_b_in_HSE06": "-0.70 0.07 0.71", "quadrupole_coupling_eQVzz/h_MHz": {"HSE06": -12.0, "DD-PBE0": -14.6, "r²SCAN": -8.38, "PBEsol": -5.79}, "η_in_HSE06": 0.61}, {"nucleus": "¹⁷O", "count": 2, "place_Å": "-0.57 2.69 -3.01", "from_the_nearest_atom_with_the_most_spin_Å": 2.54, "neighbours": "2 Si at 1.59 to 1.63 Å", "spin_on_each_atom": {"HSE06": 0.075, "DD-PBE0": 0.045, "r²SCAN": 0.084, "PBEsol": 0.083}, "spin_in_its_sphere_in_HSE06": {"s": 0.002, "p": 0.068}, "isotropic_a_MHz": {"HSE06": -5.57, "DD-PBE0": -6.12, "r²SCAN": -6.62, "PBEsol": -3.0}, "core's_part_of_a_in_HSE06_MHz": 5.56, "axial_b_MHz": {"HSE06": -6.84, "DD-PBE0": -4.53, "r²SCAN": -7.34, "PBEsol": -6.8}, "principal_values_in_HSE06_MHz": [-19.2, 1.33, 1.21], "axis_of_b_in_HSE06": "0.64 -0.36 0.68", "quadrupole_coupling_eQVzz/h_MHz": {"HSE06": -4.81, "DD-PBE0": -5.21, "r²SCAN": -4.41, "PBEsol": -4.37}, "η_in_HSE06": 0.39}, {"nucleus": "¹⁷O", "count": 2, "place_Å": "0.23 -1.06 -1.27", "from_the_nearest_atom_with_the_most_spin_Å": 2.79, "neighbours": "1 Si at 1.60 Å and 1 Al at 1.67 Å", "spin_on_each_atom": {"HSE06": 0.111, "DD-PBE0": 0.054, "r²SCAN": 0.155, "PBEsol": 0.164}, "spin_in_its_sphere_in_HSE06": {"s": 0.002, "p": 0.099}, "isotropic_a_MHz": {"HSE06": -4.17, "DD-PBE0": -3.39, "r²SCAN": -8.64, "PBEsol": -3.56}, "core's_part_of_a_in_HSE06_MHz": 8.04, "axial_b_MHz": {"HSE06": -5.94, "DD-PBE0": -3.22, "r²SCAN": -6.93, "PBEsol": -6.43}, "principal_values_in_HSE06_MHz": [-16.0, 5.46, -1.93], "axis_of_b_in_HSE06": "0.83 0.51 0.20", "quadrupole_coupling_eQVzz/h_MHz": {"HSE06": -3.08, "DD-PBE0": -3.7, "r²SCAN": -2.4, "PBEsol": -2.41}, "η_in_HSE06": 0.64}, {"nucleus": "²⁹Si", "count": 2, "place_Å": "-1.57 2.11 -1.91", "from_the_nearest_atom_with_the_most_spin_Å": 1.69, "neighbours": "4 O at 1.59 to 1.69 Å", "spin_on_each_atom": {"HSE06": -0.015, "DD-PBE0": -0.013, "r²SCAN": -0.014, "PBEsol": -0.008}, "spin_in_its_sphere_in_HSE06": {"s": -0.003, "p": -0.01, "d": -0.005}, "isotropic_a_MHz": {"HSE06": 14.2, "DD-PBE0": 15.0, "r²SCAN": 13.2, "PBEsol": 10.4}, "axial_b_MHz": {"HSE06": 0.36, "DD-PBE0": 0.4, "r²SCAN": 0.23, "PBEsol": 0.13}, "principal_values_in_HSE06_MHz": [14.9, 14.2, 13.5]}, {"nucleus": "¹⁷O", "count": 2, "place_Å": "-2.46 3.15 -1.11", "from_the_nearest_atom_with_the_most_spin_Å": 2.55, "neighbours": "2 Si at 1.59 to 1.64 Å", "spin_on_each_atom": {"HSE06": 0.064, "DD-PBE0": 0.042, "r²SCAN": 0.073, "PBEsol": 0.072}, "spin_in_its_sphere_in_HSE06": {"s": 0.001, "p": 0.058}, "isotropic_a_MHz": {"HSE06": -1.49, "DD-PBE0": -1.76, "r²SCAN": -3.23, "PBEsol": -0.64}, "core's_part_of_a_in_HSE06_MHz": 4.84, "axial_b_MHz": {"HSE06": -5.9, "DD-PBE0": -4.22, "r²SCAN": -6.42, "PBEsol": -6.0}, "principal_values_in_HSE06_MHz": [-13.3, 4.48, 4.35], "axis_of_b_in_HSE06": "0.46 -0.62 0.64", "quadrupole_coupling_eQVzz/h_MHz": {"HSE06": -4.98, "DD-PBE0": -5.26, "r²SCAN": -4.7, "PBEsol": -4.72}, "η_in_HSE06": 0.42}, {"nucleus": "²⁹Si", "count": 2, "place_Å": "3.53 2.04 3.64", "from_the_nearest_atom_with_the_most_spin_Å": 3.87, "neighbours": "4 O at 1.60 to 1.63 Å", "spin_on_each_atom": {"HSE06": -0.001, "DD-PBE0": 0.0, "r²SCAN": -0.001, "PBEsol": -0.001}, "spin_in_its_sphere_in_HSE06": {"p": -0.001, "d": 0.001}, "isotropic_a_MHz": {"HSE06": 2.08, "DD-PBE0": 1.02, "r²SCAN": 2.78, "PBEsol": 2.37}, "axial_b_MHz": {"HSE06": -0.25, "DD-PBE0": -0.23, "r²SCAN": -0.22, "PBEsol": -0.2}, "principal_values_in_HSE06_MHz": [2.35, 2.31, 1.58], "axis_of_b_in_HSE06": "0.50 0.64 0.58"}, {"nucleus": "²⁹Si", "count": 2, "place_Å": "1.11 -2.26 -1.87", "from_the_nearest_atom_with_the_most_spin_Å": 3.73, "neighbours": "4 O at 1.60 to 1.61 Å", "spin_on_each_atom": {"HSE06": -0.001, "DD-PBE0": 0.0, "r²SCAN": -0.002, "PBEsol": -0.001}, "spin_in_its_sphere_in_HSE06": {"p": -0.001}, "isotropic_a_MHz": {"HSE06": 1.94, "DD-PBE0": 1.01, "r²SCAN": 3.35, "PBEsol": 2.98}, "axial_b_MHz": {"HSE06": -0.27, "DD-PBE0": -0.23, "r²SCAN": -0.28, "PBEsol": -0.29}, "principal_values_in_HSE06_MHz": [2.29, 2.13, 1.41], "axis_of_b_in_HSE06": "-0.22 0.79 0.58"}], "agreement_between_methods": {"about": "Each is against HSE06. The overlap is 1 − Σ|s − s′|/Σ(|s| + |s′|) over all atoms, and is 1 where their spins are the same. The counts and the mean are over the shells above that have a principal value of 5 MHz or more in HSE06, and the mean is of the changes' sizes, in the principal value whose axis lies nearest to that of HSE06's largest.", "DD-PBE0": {"overlap_of_the_atoms'_spins": 0.87, "shells_with_the_same_sign_of_a": "6 of 6", "same_strongest_shell": true, "mean_change_in_the_largest_principal_value_percent": 19}, "r²SCAN": {"overlap_of_the_atoms'_spins": 0.84, "shells_with_the_same_sign_of_a": "6 of 6", "same_strongest_shell": true, "mean_change_in_the_largest_principal_value_percent": 17}, "PBEsol": {"overlap_of_the_atoms'_spins": 0.73, "shells_with_the_same_sign_of_a": "6 of 6", "same_strongest_shell": true, "mean_change_in_the_largest_principal_value_percent": 22}}, "host_crystal": {"space_group": "P3_221", "primitive_cell_Å": ["4.9192 0.0000 0.0000", "-2.4596 4.2602 0.0000", "0.0000 0.0000 5.4160"], "supercell_matrix": [[-2, 1, 0], [-2, -3, 0], [2, 1, 2]], "nearest_image_Å": 13}, "run_times": ["a rough start in PBEsol or PBEsol+U, an HSE06 relaxation, and the couplings in HSE06 and then in the three other methods, in VASP (144 atoms): 4,916 s on 16 vCPUs (AMD EPYC)."]}